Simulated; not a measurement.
{"formula": "K5Cl4F", "space_group": "I4/mmm", "property": "spin–orbit splittings at the band edges", "method": {"name": "r²SCAN with spin–orbit coupling", "program": "dft", "known_error": "In our tests on 11 semiconductors with no atom heavier than tellurium, r²SCAN's split-off energies were typically 5% under the measured ones (in Carrier and Wei, arXiv:cond-mat/0403409), while its gaps are usually too narrow, and its spin splittings have had only one test against measurement (Sakano et al., arXiv:1205.3005)."}, "notes": ["The bands, and so the gap, were made self-consistent with spin–orbit coupling, with no atom moved.", "The crystal has an inversion, which with time reversal keeps every level twofold, so no band's spins are split.", "The remaining notes are on the crystal's structure and ground state.", "The gap of a halide in r²SCAN+rVV10 is typically 25 to 35% too narrow, by our tests."], "structure": {"cell": {"a": 4.331, "c": 30.168}, "sites": [["K", "2a", 0, 0, 0], ["K", "4e", 0, 0, 0.1997], ["K", "4e", 0, 0, 0.4098], ["Cl", "4e", 0, 0, 0.0978], ["Cl", "4e", 0, 0, 0.3035], ["F", "2b", 0, 0, 0.5]], "relaxed_in": "r²SCAN+rVV10", "starting_structure": "a calculated one from the Alexandria database"}, "values": {"r²SCAN_gap_without_the_coupling_eV": 5.56, "r²SCAN_gap_with_the_coupling_eV": 5.52, "valence_top_at": "Γ", "conduction_bottom_at": "Γ", "valence_spin_splitting_meV": 0, "valence_spin_splitting_coefficient_α_eV_Å": 0, "conduction_spin_splitting_meV": 0, "conduction_spin_splitting_coefficient_α_eV_Å": 0}, "ground_state": {"method": "r²SCAN+rVV10", "program": "dft", "energy_above_hull_meV_per_atom": 49, "magnetic_order": "none"}, "notes_on_the_results": {"notes": ["Without the coupling, neither edge is a threefold level that lies clear of the other bands, so no split-off energy is given."]}, "run_times": {"this_property": ["r²SCAN single point, 2 runs (10 atoms): 6 s (49 k-points) and 10 s (144 k-points) on 4 vCPUs (Intel Xeon).", "r²SCAN single point with band energies, 2 runs (10 atoms, 49 k-points): 4 s (bands at 3 k-points) and 15 s (bands at 33 k-points) on 4 vCPUs (Intel Xeon).", "r²SCAN+SOC single point with band energies (10 atoms, 49 k-points, with a search for the band edges over many further k-points): 8 s on 16 vCPUs (Intel Xeon).", "Together these used 4.5 vCPU-minutes."]}}